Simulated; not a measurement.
{"formula": "CaIrSiO6", "space_group": "P-31c", "property": "refractive index and optical absorption", "method": {"name": "r²SCAN by independent particles, moved to HSE06's gap, without excitons, local fields, phonons or spin–orbit coupling", "program": "dft", "known_error": "We have no test on magnets, and in our tests on 54 other crystals with direct gaps over 1.2 eV, it missed the refractive index measured below the gap by 3% on average."}, "notes": ["Spin–orbit coupling, which is left out, may change the gap and this spectrum.", "The onsets share the error of HSE06's gap. In our one test on a magnet of a 4d or 5d metal HSE06's gap was about 2 eV wider than the measured one, and in 44 magnetic insulators of 3d metals it missed by 0.7 eV on average.", "The remaining notes are on the crystal's structure and ground state.", "The magnetic orders were compared without spin–orbit coupling, which is strong on Ir, and can change which is lowest.", "r²SCAN can choose the wrong magnetic order, or give one to a crystal that really has none."], "caution": "Some of these results are doubtful; see the notes after them.", "values": {"refractive_index_at_long_wavelengths": 2.41, "electronic_permittivity": 5.82, "refractive_index_at_589_nm": 3.19, "refractive_index_at_589_nm_by_polarisation": {"across c": 3.55, "along c": 2.3}, "birefringence_at_long_wavelengths": 0.457, "birefringence_at_589_nm": 1.798, "abbe_number": null, "onset_of_direct_absorption_at_1_per_μm_eV": 1.82, "onset_above_band_gap_eV": 0.12, "onset_of_direct_absorption_at_10_per_μm_eV": 2.15, "direct_absorption_at_589_nm_per_μm": 3.7, "efficiency_of_an_ideal_solar_cell_0.5_μm_thick_by_direct_absorption_percent": 24.6}, "structure": {"cell": {"a": 4.924, "c": 10.038}, "sites": [["Ca", "2b", 0, 0, 0], ["Ir", "2c", "1/3", "2/3", 0.25], ["Si", "2d", "2/3", "1/3", 0.25], ["O", "12i", 0.0218, 0.3805, 0.65]], "relaxed_in": "r²SCAN", "starting_structure": "a calculated one from the Alexandria database"}, "ground_state": {"method": "r²SCAN", "program": "dft", "energy_above_hull_meV_per_atom": 73, "magnetic_order": "antiferromagnetic", "kind_of_order_is_decided_in_this_method": false}, "notes_on_the_results": {"notes": ["Every transition is moved up by 1.17 eV, which makes the least direct gap 1.79 eV, as in HSE06. The band gap in HSE06 is 1.70 eV, and without phonons nothing is absorbed between the two.", "The transition across r²SCAN's least direct gap is weak: its Kane energy 2|p|²/m is 0.03 eV, as a mean over polarisations (0.02 across c and 0.06 along c). That is summed over the 2 transitions within about 0.03 eV of the lowest. No transition at that point up to 3.0 eV higher has a mean Kane energy of 1 eV.", "Some polarisation reaches 1 per μm at 1.79 eV, and at 1.89 eV all of them do, a spread of 0.10 eV. By axis, it is first reached at 1.83 eV across c and 1.80 eV along c.", "Up to 9 eV, the mean ε₂, smoothed by 0.1 eV, has peaks of 5.9 at 2.5 eV, 3.1 at 4.7 eV and 5.6 at 7.9 eV.", "Light of 589 nm lies above the direct gap, so the index there is the real part of a complex one, which we haven't tested and which can change fast with the wavelength. The mean index rises by 0.0515 from 656 to 486 nm, for an Abbe number of 43.1, which doesn't count, since the crystal absorbs at or near those wavelengths.", "Sunlight (AM1.5G) offers 22.5 mA/cm² above the band gap of 1.70 eV, of which a film 500 nm thick on a mirror, with no reflection at its front, absorbs 19.1 by direct transitions. With only the radiative loss of a perfect absorber with that gap, a film's efficiency would be 24.6%. That is as uncertain as the absorption near the edge.", "The shift exceeds the gap that it corrects, so the strength of the absorption near the edge is uncertain. Where that absorption is strong, the index is uncertain too, even at long wavelengths. In a magnet one shift for all transitions is crude, and those within an ion's own shell, which colour many such crystals, are missing. Its magnetic order, with its orbitals, has less symmetry than the given structure, and so adds to any difference between polarisations. Domains, or warmth, would average that part out. If p, d or f levels of Ir form a band edge, spin–orbit coupling mixes them, which can brighten a weak or forbidden transition, though not one that parity forbids, and can shrink the spread between polarisations.", "The order of its spins splits polarisations that the given structure makes alike, so the spread of the onsets is unsure, and the birefringence may owe something to that order.", "HSE06 can hold up moments and open a false gap in a compound of a 4d or 5d metal that is really a metal, as many ruthenates and molybdates are.", "The remaining notes are on the crystal's structure and ground state.", "The magnetic order is undecided, since the states that were compared may fill their orbitals differently.", "Without a U, the gap in r²SCAN of a compound with moments on an open d shell can be several times too narrow."]}, "run_times": {"this_property": ["HSE06 single point with band energies (36 atoms, 20 k-points, bands at 6 k-points, spin-polarised): 93 s on 16 vCPUs (AMD EPYC).", "r²SCAN single point with independent-particle optics (36 atoms, 96 k-points, 270 bands, k·p interpolation between the k-points, spin-polarised): 2.2 min on 16 vCPUs (AMD EPYC).", "r²SCAN single point with independent-particle optics (36 atoms, 96 k-points, 1 k-point for the optics, 85 empty bands, spin-polarised): 55 s on 16 vCPUs (AMD EPYC).", "Together these used 75 vCPU-minutes."]}}